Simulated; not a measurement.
{"formula": "LaSiBO5", "space_group": "P3_1", "property": "point defect", "of": {"defect": "Al on Si's site"}, "method": {"name": "HSE06 supercell at one k-point, with the atoms held where r²SCAN left them after a search in PBEsol, and corrected for its size", "program": "VASP 6.6.1, with our DFT code for the band gap and the permittivities, and pydefect 0.10.1 for the correction", "known_error": "Only two deep acceptors' levels were checked, which were 0.06 and 0.13 eV deeper than measured; it binds localised holes less deeply than our study in r²SCAN, by up to 2 eV in the widest gaps."}, "notes": ["Charges from +1 to −1 were calculated, in a supercell of 72 atoms whose images lie 9.6 Å apart. There, at one mean-value k-point, away from Γ, VASP relaxed ten defect structures with PBEsol, and then, with r²SCAN, the best at each charge that the defect held. A relaxation stops, often at its first step in the second functional, once it is predicted to gain under 4 meV more in the first or 8 meV in the second, and that gain is counted. One that runs out of steps may have up to 50 meV left. The size correction (after Kumagai and Oba) uses a static permittivity of 10.4 to 11.8 by axis.", "This Al has no valence electron left to give once the defect's charge is −1, so at +1 the further holes are on the host's atoms. Only the nearest neighbours are listed, so longer bonds may be left out.", "The remaining notes are on the crystal's structure and ground state.", "The gap in r²SCAN is typically 20 to 30% too narrow, by our tests."], "caution": "Some of these results are doubtful; see the notes after them.", "values": {"host_band_gap_eV": 7.18, "stable_charges": [1, 0, -1], "further_charges_may_be_stable": true, "transition_levels": [{"charges": "+1/0", "above_valence_band_eV": 0.46, "below_conduction_band_eV": 6.72}, {"charges": "0/-1", "above_valence_band_eV": 0.67, "below_conduction_band_eV": 6.51}]}, "structure": {"cell": {"a": 6.89, "c": 6.738}, "sites": [["La", "3a", -0.0008, 0.4093, 0], ["Si", "3a", -0.002, 0.4135, 0.5016], ["B", "3a", 0.1011, 0.1133, 0.3123], ["O", "3a", -0.0513, 0.9476, 0.4518], ["O", "3a", 0.1348, 0.6068, 0.6611], ["O", "3a", 0.1532, 0.3465, 0.361], ["O", "3a", 0.3324, 0.1414, 0.3137], ["O", "3a", 0.5458, 0.3987, 0.6716]], "relaxed_in": "r²SCAN", "starting_structure": "a measured one from the Crystallography Open Database"}, "ground_state": {"method": "r²SCAN", "program": "our DFT code", "energy_above_hull_meV_per_atom": 0, "magnetic_order": "none"}, "notes_on_the_results": {"notes": ["VASP then ran HSE06 on three of the defect's structures and on the perfect cell, with the atoms held. Those are the states that were stable in r²SCAN or might become so, and the hybrid hasn't tested any other charge. The valence-band top is the perfect cell's highest level, moved by r²SCAN's step from its k-point to the true top, and the gap of 7.2 eV is HSE06's by our DFT code.", "As the Fermi level rises through the gap, the defect's charge goes from +1 to 0, then −1. (+1/0) lies 0.46 eV above the valence-band top and 6.72 eV below the conduction-band bottom. (0/−1) lies 0.67 eV above the valence-band top and 6.51 eV below the conduction-band bottom.", "Counting from the valence-band top, the study from r²SCAN's energies, in the same gap, has (0/−1) at 1.22 eV. That study's energy at a charge of 0 isn't plain r²SCAN's, whose self-interaction tends to spread a carrier. The trapped hole's energy is taken from its orbital, as calculated in the same structure without that carrier.", "At a charge of −1, it has 4 O at 1.72 to 1.78 Å, where Si had 4 O at 1.60 to 1.66 Å. At a charge of 0, with one unpaired electron and 80% of the atoms' spin on one O, it has 4 O at 1.70 to 1.78 Å, where Si had 4 O at 1.60 to 1.66 Å. At a charge of +1, it has 4 O at 1.69 to 1.76 Å, where Si had 4 O at 1.60 to 1.66 Å, and 2 O atoms have moved 0.7 to 1.0 Å off their sites, and two O have formed a bond of 1.56 Å.", "With self-interaction taken out, the study in r²SCAN traps a hole 1.22 eV from the valence-band top, at a charge of 0. Methods can differ by half an eV or more on such a carrier, even on one structure.", "Much of the conduction-band bottom lies on La, whose 4f levels r²SCAN misplaces, so the defect's levels are less sure than usual.", "No starting structure put a second hole into the first one's distortion, so a state with two may lie lower than any here, which would deepen its level or add one.", "The charge 0 is stable by only 0.11 eV, which is within this method's error, so it may not be stable at all. In the study in r²SCAN, the last hole at a charge of +1 is bound hardly more deeply, if at all, than one that traps itself in the perfect crystal, which gains 0.99 eV with its self-interaction avoided. So it may belong or pass to the host, and that charge may not be stable. HSE06 often makes so wide a gap too narrow, by a few tenths of an eV or, in the widest, by over 2 eV, so levels may lie further from one edge or both than is given, and one just inside the true gap may be missed.", "The remaining notes are on the crystal's structure and ground state.", "The crystal's relaxation moved far from the starting structure."]}, "run_times": {"this_property": ["Our DFT code, r²SCAN single point (24 atoms, 4×4×4 k-mesh): 14 s on 4 vCPUs (AMD EPYC).", "Our DFT code, HSE06 single point with band energies (24 atoms, 18 k-points, bands at 6 k-points): 1.7 min on 16 vCPUs (AMD EPYC).", "Our DFT code, r²SCAN single point with band energies (24 atoms, 81 k-points, bands at 4 k-points): 20 s on 4 vCPUs (AMD EPYC).", "Our DFT code, r²SCAN DFPT Γ-point phonons, permittivity and Born charges with their ground state (24 atoms, 4×4×4 k-mesh, further k-points of its own for the field's response): 64 s on 16 vCPUs (AMD EPYC).", "pydefect, finite-size charge corrections, 18 runs: 2 to 3 s each on 4 vCPUs, summing to 45 s.", "Its runs, timed or not, include those on the perfect crystal, and the semilocal search for the defect's structures."]}}